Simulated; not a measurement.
{"molecule": "AlMe2(NHMe)", "what": "The cross section and rate for the ionisation of dimethyl(methylamido)aluminium by electrons, with its polarisability, in the gas", "formula": "C3H10AlN", "ligands": {"Me": "methyl", "NHMe": "methylamido"}, "about": "Each species is calculated as one molecule in vacuum, in its lowest form found. Molecules are chosen to fill series, and some have never been made.", "series": ["The ions of MMe2(NHMe), in the gas", "The ions of Al(NHMe)X2, in the gas", "The ions of AlMe2X, in the gas", "The ions of AlMeₙ(NHMe), in the gas"], "method": {"structure": "The lowest form found of the neutral, a singlet, from starts that the learned potential OrbMol-v2 proposed. It was relaxed in ωB97X-D3(BJ), in PySCF.", "cross_section": "The binary-encounter-Bethe (BEB) model of Kim and Rudd (Phys. Rev. A 50, 3954), a formula with no fitted constant, on the binding and kinetic energies of Hartree–Fock orbitals from PySCF 2.15.1. Those are in def2-TZVP. The level with the largest share (100%) of the orbital that ωB97X-D3(BJ)'s ion lacks is moved to ωB97M-V's vertical ionisation energy, as is any that lies above that, and the others keep Hartree–Fock's energies, which are often too deep. The rates depend strongly on those levels, so they're rougher than the peak. It's the total over all the ions that a collision gives, but leaves out excitation followed by autoionisation. Orbitals of like energies are listed together. Atoms beyond Ne have that basis uncontracted, and SBKJC core potentials, after Huo and Kim (Chem. Phys. Lett. 319, 576). Ionisation from those cores is left out.", "on_G₀W₀'s_levels": "The same sum, on ωB97X-D3(BJ)'s orbitals in that basis, with their binding energies from PySCF's G₀W₀ (density-fitted, by analytic continuation), and with no level moved. Each estimates a band of the photoelectron spectrum, without spin–orbit coupling, though beyond about 20 eV a real band often breaks up into satellites. Levels that DFT puts deeper than 40 eV only keep DFT's energies, and are marked so. A level's make-up is Löwdin's, in the free atoms' orbitals.", "dipole_and_polarisability": "ωB97M-V without its VV10 term, in PySCF, with all electrons in x2c-TZVPPall and diffuse functions. The polarisability is the electronic part alone, from the dipole in small static fields."}, "checks_against_measurements": ["On 13 measured peak cross sections of main-group molecules (etchants, CO2 and halides of Si, Ga, Ge and Sn), BEB on Hartree–Fock's levels is off by a mean of 1.54 Å² (20.6%), and it misses the limits that were set beforehand (20% in values, 50% in their differences, and 85% of those with the right sign). Its mean signed error is -9.8%, and its largest is 3.71 Å². Its differences between related molecules are 38% off, and 10 of the 11 that are clearly not zero have the right sign. On those 13, BEB on G₀W₀'s levels is off by 22.7%, and misses the limits too. On 7 more (alcohols, oxides of nitrogen and C2H2), which are too few to judge, the two are off by 12.5% and 20.6%, or 16.1% and 19.5% with a rough value for SiMe4.", "The rates, and the cross sections away from the peak, aren't checked.", "On 240 measured photoelectron bands up to 20 eV, of 50 small closed-shell molecules with no metal (matched in order), G₀W₀ is off by a mean of 0.24 eV (1.6%) and at most 1.0 eV, which passes the limit of 3% that was set beforehand. On 58 measured first bands of closed shells, many with heavy atoms, G₀W₀ is off by a mean of 0.15 eV (1.3%) and at most 0.5 eV, which passes the limit of 3% that was set beforehand. Radicals' aren't checked.", "On 16 measured polarisabilities (of hydrides, halides, three metallocenes and OsO4), ωB97M-V is off by a mean of 0.31 Å³ (3.6%), which passes the limit of 6% that was set beforehand, as do its trends. It had no case like this one, so this counts as unchecked."], "vertical_ionisation_energy_eV": {"ωB97M-V": 8.74, "PBE0-D3(BJ)": 8.59, "r²SCAN-D4": 8.5, "B2GP-PLYP-D3(BJ)": 8.74, "CCSD(T)": 8.85}, "Hartree–Fock_orbitals_[binding_eV,kinetic_eV,electrons]": [[9.8, 38.0, 2, "moved to the ionisation energy"], [10.7, 27.5, 2], [12.0, 30.7, 2], [13.7, 27.9, 2], [14.3, 25.0, 6], [14.6, 24.3, 2], [15.5, 35.2, 2], [15.6, 26.5, 2], [17.3, 30.2, 2], [23.8, 38.0, 2], [24.7, 31.8, 4], [30.9, 47.0, 2], [304.9, 435.9, 6], [422.2, 601.9, 2]], "BEB_cross_section_Å²": {"10 eV": 0.208, "12 eV": 0.708, "15 eV": 2.0, "20 eV": 5.37, "30 eV": 10.0, "50 eV": 13.7, "70 eV": 14.3, "100 eV": 13.8, "200 eV": 10.8, "500 eV": 6.21, "1000 eV": 3.74}, "its_peak": {"eV": 71, "Å²": 14.3}, "BEB_rate_coefficient_for_Maxwellian_electrons_m³_per_s": {"kT = 2 eV": {"value": 4e-16, "with_the_methods'_highest_and_lowest_ionisation_energies": [3.9e-16, 4.5e-16]}, "kT = 3 eV": {"value": 3.1e-15, "with_the_methods'_highest_and_lowest_ionisation_energies": [3e-15, 3.2e-15]}, "kT = 5 eV": {"value": 1.9e-14, "with_the_methods'_highest_and_lowest_ionisation_energies": [1.9e-14, 2e-14]}, "kT = 10 eV": {"value": 1e-13, "with_the_methods'_highest_and_lowest_ionisation_energies": [1e-13, 1e-13]}}, "on_G₀W₀'s_levels": {"G₀W₀_levels_[binding_eV,kinetic_eV,electrons,make-up]": [[9.0, 38.6, 2, "76% N 2p"], [10.1, 28.3, 2, "77% C 2p"], [11.3, 33.1, 2, "48% C 2p, 25% N 2p"], [13.0, 27.7, 2, "49% C 2p, 31% H 1s"], [13.7, 25.2, 8, "59% C 2p, 37% H 1s"], [14.5, 35.2, 2, "42% N 2p, 35% C 2p"], [14.6, 26.9, 2, "54% C 2p, 29% H 1s"], [16.1, 30.6, 2, "43% N 2p, 29% C 2p"], [21.3, 39.2, 2, "35% H 1s, 31% C 2s"], [21.8, 32.6, 4, "51% C 2s, 38% H 1s"], [26.6, 47.7, 2, "49% N 2s"], [279.0, 435.5, 6, "99% C 1s", "DFT's"], [391.0, 601.4, 2, "100% N 1s", "DFT's"]], "BEB_cross_section_Å²": {"10 eV": 0.148, "12 eV": 0.788, "15 eV": 2.43, "20 eV": 6.15, "30 eV": 11.2, "50 eV": 15.0, "70 eV": 15.6, "100 eV": 14.9, "200 eV": 11.6, "500 eV": 6.65, "1000 eV": 3.99}, "its_peak": {"eV": 69, "Å²": 15.6}, "BEB_rate_coefficient_for_Maxwellian_electrons_m³_per_s": {"kT = 2 eV": 4.4e-16, "kT = 3 eV": 3.5e-15, "kT = 5 eV": 2.2e-14, "kT = 10 eV": 1.1e-13}, "agreement": "Its first level, at 9.02 eV, is 3% above ωB97M-V's vertical ionisation energy. Its peak is 9% above that on Hartree–Fock's levels, and its rate at kT = 3 eV is 13% above theirs."}, "in_ωB97M-V": {"dipole_moment_D": 0.46, "mean_polarisability_Å³": 11.1}, "atoms_in_ωB97X-D3(BJ)_Å": "Al 0.000 0.000 0.000; C 0.431 -0.637 -1.797; H -0.158 -1.525 -2.078; H 1.498 -0.908 -1.886; H 0.241 0.139 -2.558; C -1.325 -0.834 1.167; H -1.423 -0.328 2.141; H -2.323 -0.839 0.694; H -1.072 -1.890 1.365; C 1.893 2.198 -0.092; N 0.874 1.426 0.602; H 2.863 2.193 0.438; H 1.599 3.253 -0.241; H 2.068 1.768 -1.091; H 0.686 1.790 1.525", "run_times": ["ωB97X-D3(BJ) relaxations of a neutral species, with its vibrations, and its single points in four functionals and with spin–orbit coupling, and its ions at that structure, its Hartree–Fock orbitals and its dipole in small fields, in PySCF (15 atoms): 481 s on 4 vCPUs (Intel Xeon).", "ωB97X-D3(BJ) single points of a neutral and its cation, with the neutral's Hartree–Fock orbitals and G0W0 levels, in PySCF (15 atoms): 67 s on 4 vCPUs (Intel Xeon)."]}